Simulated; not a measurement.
{"formula": "CrPSe4", "space_group": "C2/m", "property": "phonon spectrum", "method": {"name": "harmonic phonons by finite displacements in r²SCAN+rVV10", "program": "The DFT code for the forces and phonopy 4.13 for the interpolation, with our own scripts for the force constants and sums", "known_error": "In our tests of r²SCAN on magnetic insulators, mostly with a U, the highest optical frequency at Γ, without any longitudinal shift, was typically 1% from the measured one and at worst 35% (17 crystals), and the entropy, which lacks the spins' part, up to 22% too low (4)."}, "notes": ["The force constants are from frozen waves at 6 distinct wavevectors, on a superlattice that is at least 12 Å across.", "The LO–TO splitting is from Born charges and ε∞ found by perturbation theory with PBEsol+U, on the crystal as relaxed in PBEsol+U, with a U of 2.8 eV on Cr, so the longitudinal modes and the highest frequency are less sure than the rest.", "The optical frequencies at Γ are without the shift of the longitudinal modes.", "The sums over the modes are given whether or not the crystal survives to each temperature, and leave out anharmonicity, thermal expansion and the spins' part.", "An instability between the calculated wavevectors could be missed, as could a weak one to a uniform strain.", "The Debye temperature is that of a Debye spectrum with the same mean frequency, and can lie far from the usual one, which rests on the sound waves.", "The dispersion's lines are in the reciprocal axes of the conventional cell, and run from Γ up to the wave that doubles the primitive cell. A point with * is interpolated, which is least sure for the lowest branches, and can make a real mode imaginary. At ζ = 0 the longitudinal modes have their shift for that direction.", "Wavevectors q are in the reciprocal axes of the conventional cell.", "The remaining notes are on the crystal's structure and ground state.", "Without a U, the gap in r²SCAN+rVV10 of a compound with moments on an open d shell can be several times too narrow.", "r²SCAN+rVV10 can choose the wrong magnetic order, or give one to a crystal that really has none."], "caution": "Some of these results are doubtful; see the notes after them.", "values": {"has_imaginary_modes": false, "highest_frequency_cm-1": 467, "optical_frequencies_at_gamma_cm-1": [50, 73, 77, 77, 102, 110, 114, 124, 127, 131, 134, 135, 147, 148, 154, 160, 161, 172, 184, 224, 225, 228, 238, 240, 249, 276, 285, 394, 396, 420, 423, 452, 456], "highest_longitudinal_frequency_at_gamma_cm-1": 467, "frequencies_at_zone_boundary_cm-1": {"q = (0, 0, 1/2)": [23, 28, 43, 58, 69, 70, 73, 93, 106, 116, 121, 128, 133, 133, 136, 148, 148, 156, 157, 160, 174, 183, 224, 225, 229, 238, 240, 249, 275, 286, 392, 393, 423, 427, 454, 460], "q = (1/2, 1/2, 1/2)": [44, 49, 54, 66, 69, 72, 83, 89, 101, 113, 124, 127, 130, 130, 140, 140, 157, 160, 166, 167, 169, 177, 224, 225, 235, 236, 244, 249, 277, 283, 392, 398, 421, 423, 452, 457], "q = (1/2, 1/2, 0)": [46, 47, 50, 67, 70, 71, 81, 94, 98, 116, 120, 127, 130, 133, 139, 140, 158, 159, 165, 166, 169, 176, 224, 225, 235, 236, 244, 250, 276, 283, 393, 400, 420, 422, 448, 461], "q = (1, 0, 0)": [46, 57, 61, 70, 76, 76, 77, 93, 94, 109, 114, 120, 133, 142, 148, 153, 160, 160, 161, 163, 172, 173, 224, 225, 228, 240, 252, 252, 274, 282, 392, 412, 421, 429, 441, 453], "q = (1, 0, 1/2)": [50, 56, 65, 72, 75, 78, 86, 95, 98, 106, 109, 116, 130, 145, 148, 153, 155, 160, 162, 162, 173, 175, 223, 226, 227, 240, 252, 254, 276, 279, 394, 404, 421, 429, 445, 451]}, "dispersion_cm-1": {"(ζ, 0, 0)": {"ζ = 0": [0, 0, 0, 50, 73, 77, 77, 102, 110, 115, 124, 129, 131, 135, 135, 147, 148, 154, 160, 161, 172, 184, 224, 226, 228, 238, 240, 254, 276, 286, 396, 413, 420, 423, 452, 456], "ζ = 1/2*": [28, 38, 55, 62, 73, 74, 87, 90, 98, 108, 121, 123, 129, 136, 147, 148, 155, 157, 160, 168, 172, 176, 224, 226, 228, 240, 244, 253, 275, 285, 394, 414, 420, 426, 445, 456], "ζ = 1": [46, 57, 61, 70, 76, 76, 77, 93, 94, 109, 114, 120, 133, 142, 148, 153, 160, 160, 161, 163, 172, 173, 224, 225, 228, 240, 252, 252, 274, 282, 392, 412, 421, 429, 441, 453]}, "(0, ζ, 0)": {"ζ = 0": [0, 0, 0, 50, 73, 77, 78, 102, 110, 114, 124, 127, 131, 134, 135, 147, 149, 154, 160, 161, 172, 184, 224, 225, 228, 238, 245, 249, 276, 285, 394, 396, 420, 423, 452, 467], "ζ = 1/2*": [37, 54, 60, 60, 71, 74, 86, 88, 102, 108, 113, 120, 128, 143, 147, 147, 152, 161, 162, 165, 167, 179, 223, 227, 236, 236, 241, 253, 275, 283, 390, 400, 420, 423, 449, 461], "ζ = 1": [46, 57, 61, 70, 76, 76, 77, 93, 94, 109, 114, 120, 133, 142, 148, 153, 160, 160, 161, 163, 172, 173, 224, 225, 228, 240, 252, 252, 274, 282, 392, 412, 421, 429, 441, 453]}, "(0, 0, ζ)": {"ζ = 0": [0, 0, 0, 50, 73, 77, 77, 102, 110, 114, 124, 127, 131, 134, 135, 147, 148, 154, 161, 161, 172, 184, 224, 225, 228, 238, 240, 249, 276, 286, 394, 396, 420, 423, 452, 456], "ζ = 1/4*": [15, 19, 30, 53, 71, 73, 76, 97, 108, 115, 122, 128, 132, 133, 136, 147, 148, 156, 158, 161, 173, 183, 224, 225, 229, 238, 240, 249, 276, 286, 393, 395, 422, 425, 453, 458], "ζ = 1/2": [23, 28, 43, 58, 69, 70, 73, 93, 106, 116, 121, 128, 133, 133, 136, 148, 148, 156, 157, 160, 174, 183, 224, 225, 229, 238, 240, 249, 275, 286, 392, 393, 423, 427, 454, 460]}}, "density_of_states": {"bin_width_cm-1": 25, "percent_of_modes": [0, 4, 10, 9, 9, 11, 15, 2, 3, 12, 2, 5, 0, 0, 0, 4, 6, 3, 4]}, "mean_frequency_cm-1": 195, "mean_frequency_by_element_cm-1": {"Cr": 225, "P": 363, "Se": 146}, "debye_temperature_of_the_mean_frequency_K": 375, "widest_gap_cm-1": 103, "branch_groups": [{"branches": 22, "range_cm-1": [0, 184], "kinetic_energy_percent": {"Se": 90}}, {"branches": 6, "range_cm-1": [222, 254], "kinetic_energy_percent": {"Cr": 52, "Se": 47}}, {"branches": 2, "range_cm-1": [274, 287], "kinetic_energy_percent": {"Cr": 79, "Se": 18}}, {"branches": 4, "range_cm-1": [390, 429], "kinetic_energy_percent": {"P": 79, "Se": 18}}, {"branches": 2, "range_cm-1": [441, 467], "kinetic_energy_percent": {"P": 80, "Se": 19}}], "zero_point_energy_meV_per_atom": 36.4, "vibrational_free_energy_meV_per_atom": {"50 K": 36, "100 K": 32, "200 K": 13, "298 K": -16, "600 K": -147, "1000 K": -379}, "vibrational_entropy_J_per_K_mol_atoms": {"50 K": 4.1, "100 K": 11.7, "200 K": 24.0, "298 K": 32.7, "600 K": 49.2, "1000 K": 61.8}, "isochoric_heat_capacity_J_per_K_mol_atoms": {"50 K": 7.3, "100 K": 14.5, "200 K": 20.6, "298 K": 22.7, "600 K": 24.3, "1000 K": 24.7}, "isochoric_specific_heat_at_298_K_J_per_g_K": 0.342, "mean_on_site_force_constant_N_per_m": {"Cr": 172, "P": 269, "Se": 132}, "rms_displacement_along_one_axis_at_298_K_Å": {"Cr": 0.097, "P": 0.099, "Se": 0.111}, "rms_displacement_along_one_axis_at_0_K_Å": {"Cr": 0.044, "P": 0.047, "Se": 0.045}, "rms_displacement_by_axis_at_298_K_Å": {"Cr": {"a": 0.084, "b": 0.091, "c": 0.114}, "P": {"a": 0.083, "b": 0.1, "c": 0.112}, "Se": {"a": 0.103, "b": 0.11, "c": 0.119}}}, "structure": {"cell": {"a": 11.559, "b": 7.596, "c": 6.42, "beta": 91.39}, "sites": [["Cr", "4g", 0, 0.2457, 0], ["P", "4i", 0.2046, 0, 0.8396], ["Se", "4i", 0.1255, 0, 0.1568], ["Se", "4i", 0.3989, 0, 0.8004], ["Se", "8j", 0.1345, 0.2401, 0.6979]], "relaxed_in": "r²SCAN+rVV10", "starting_structure": "a calculated one, made by putting other elements into a structure from the Materials Project or the Crystallography Open Database and relaxing it with the learned potential PET-OMat"}, "ground_state": {"method": "r²SCAN+rVV10", "program": "dft", "energy_above_hull_meV_per_atom": 0, "magnetic_order": "antiferromagnetic"}, "notes_on_the_results": {"notes": ["The zone's boundary is listed only where a wave doubles the cell. The softest mode there has 80% of its kinetic energy on Se and 13% on Cr, and moves the atoms mostly along b.", "The displacements are rough, since they rest on long waves that slide layers, chains or molecules past one another.", "The forces are those of its calculated antiferromagnetic order at 0 K."]}, "run_times": {"this_property": ["r²SCAN+rVV10 single point, 92 runs (spin-polarised): from 48 s (24 atoms, 120 k-points) to 3.2 min (48 atoms, 60 k-points) on 16 vCPUs (AMD EPYC), summing to 3.2 h.", "PBEsol+U single point (24 atoms, 18 k-points, spin-polarised): 21 s on 4 vCPUs (AMD EPYC).", "PBEsol+U single point (24 atoms, 128 k-points, spin-polarised): 39 s on 16 vCPUs (AMD EPYC).", "PBEsol+U relaxation, 2 runs (24 atoms, spin-polarised): 31 s (75 k-points, 2 steps) and 62 s (36 k-points, 10 steps) on 16 vCPUs (AMD EPYC).", "PBEsol+U single point with band energies, 2 runs (24 atoms, 75 k-points, spin-polarised): 33 s (bands at 18 k-points) and 82 s (bands at 105 k-points) on 16 vCPUs (AMD EPYC).", "PBEsol+U DFPT permittivity and Born charges with their ground state (24 atoms, 75 k-points, 245-point k-mesh for the density and further k-points of its own for the field's response, spin-polarised): 9.2 min on 32 vCPUs (Intel Xeon).", "phonopy, phonon spectrum and thermal properties from given force constants (12 atoms): 3 s on 4 vCPUs (AMD EPYC).", "phonopy, phonon density of states from given force constants (12 atoms): 2 s on 4 vCPUs (AMD EPYC).", "phonopy, phonon dispersion from given force constants (12 atoms): 2 s on 4 vCPUs (AMD EPYC).", "Together these used 57 vCPU-hours."]}}